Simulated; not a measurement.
{"kind": "the pinning of a ferroelectric domain wall by a point defect", "material": "Hf₀.₅Zr₀.₅O₂ (ordered, in planes that alternate along c)", "phase": "the polar orthorhombic phase (Pca2₁), with its long axis a, its polar and spacer layers of oxygen stacked along b, and its polar axis c. Its non-polar parent is taken as the cubic fluorite", "condition": "on its own relaxed lattice", "wall": "180° wall on (100), with the tetragonal pattern reversed and the polar layers in register", "domains": "B is A under the operation (a,b,−c) about a cation's site of the cubic fluorite. The tetragonal pattern is the oxygen columns' alternating shift along a.", "route": "As the wall moves, the threefold oxygens pass through the cations' plane, into the next tetrahedron along c.", "defect": "Al in place of Hf paired with a vacancy of O, with a charge of +1", "site": "at (0, 0, 0) and (0.25, −0.25, −0.25) of the non-polar parent's cell. The oxygen's site has 3 cation neighbours in A and 3 in B", "method": "Plane-wave PAW DFT at 0 K, with no applied field and no zero-point energy, in our DFT code, whose builds are named with the runs below. The main method is r²SCAN+rVV10, on whose forces the structures were relaxed. The periodic cell has 192 sites and two walls, and is 42 Å long. Its vectors are held at the clean cell's, midway through a step. The defect repeats every 7.1 Å along the wall, one to 51 Å², and every energy is for that area. A uniform background balances its charge, with no correction. Its images make a charged sheet, whose field can attract a wall that is more polarisable than a domain. One wall was put at 6 places, 2.6 Å apart. At each, the defect began on its own site, wherever the switching had carried that, and its diffusion wasn't searched. Deep in a domain the defect lies 12.3 Å or more from either wall. Each time DFT relaxed it, the learned potential PET-MAD then relaxed 11 shaken copies, and DFT tried the lowest other forms that it found, and those from the wall's other places, if any. PET-MAD also relaxed up to 28 starts each time with one nearby oxygen moved by about 1 Å. DFT tried up to three low forms from those, and any like forms from the other places, short of a hop, which lowered 1 of the 8 structures, by up to 0.20 eV. Switching carries one part of the defect along, and a wall that leaves it behind wasn't calculated. A wall's stated distance leaves out any slide or lean of under a fifth of a step. At its lowest place, the host's moves and any empty site count from a clean cell whose wall lies only about there, which can shift them by 0.1 Å or more. A climbing elastic band joins each place to the next. It began on the clean wall's path, and on another too where PET-MAD found a lower one from other orders of the moving rows. The values in r²SCAN, PBEsol, LDA and HSE06 are single points on the main method's structures, stretched to each one's own lattice, which tend to agree better than separate relaxations would. Our DFT code's energies are on a shifted 2×2×1 k-mesh, at a cutoff of 540 eV (510 in HSE06). Its search for lower electronic states was on for each of those points, which were closed shells, without spin.", "numerical_checks": "For 55 cases in AlN, GaN and ZnO, a cell of 1.5 or 2 times the area, with longer columns, changed 54 bindings by 0.012 eV on average (7% of their mean size, and 0.15 eV at most, though some under 0.04 eV rose by half or more), and one by 0.22 eV, or 46% (GaN's N vacancy with a charge of +3, which took another form in the wider cell). But the barrier through the defect, less the clean wall's, fell in 46 of the 47 that have one, on average by about 100% of its mean size, and in nine enough to change its sign. For six at HfO₂'s Pbca wall, at twice the area, they were 7% and 104%, and for a charged vacancy the second changed sign. At another of HfO₂'s (010) walls three bindings fell by 8 to 38%, most for a charged vacancy that had held the wall partway through a step. So barriers, and such bindings, hold only for the cell that is named. Other walls of fluorites, and the niobates, hadn't been compared so. In 16 cases VASP's bindings on the same structures differed by 4% on average. Three times as many shaken copies changed none of 15 defects in AlN, HfO₂ and PbTiO₃ by over 1 meV, but shakes can miss a lower form altogether. Only fluorites can have had such starts, and the method says if they did. ", "series": ["The 180° wall on (100), with the tetragonal pattern reversed and the polar layers in register, moving so that the threefold oxygens pass through the cations' plane, into the next tetrahedron along c, in Hf₀.₅Zr₀.₅O₂ (ordered, in planes that alternate along c), on its own relaxed lattice, with a defect at (0, 0, 0) and (0.25, −0.25, −0.25) of the non-polar parent's cell, in a supercell of 192 sites, changing the defect", "The 180° wall on (100), with the tetragonal pattern reversed and the polar layers in register, moving so that the threefold oxygens pass through the cations' plane, into the next tetrahedron along c, with Al in place of a cation paired with a vacancy of O, with a charge of +1, at (0, 0, 0) and (0.25, −0.25, −0.25) of the non-polar parent's cell, in a supercell of 192 sites, changing the crystal"], "lab_check": "No measured wall energy, barrier or binding energy was found for HfO₂ or ZrO₂, so these values are unchecked. Of the first twelve 180° walls calculated in Hf₀.₅Zr₀.₅O₂, the main method's lowest is the one that is locally Pbca, which is the one that has been imaged (PMC8814215). That is a weak test, since earlier calculations agree. A preprint's line scans find more La at two of HfO₂'s walls than in the domains (arXiv:2603.15041), and our mark, set beforehand, was that La paired with a vacancy binds by over 0.05 eV at more than half of the walls. It does so at four of the six that were calculated, one of them by only 0.07 eV, and the other two give no binding, since the vacancy hops. That too is weak, as it tests only a sign, and our rule for telling a hop was settled after those runs.", "doubts": ["Some of these results are doubtful; see the notes after them."], "frame": "The wall lies in the xy plane, with the domain A above it and B below, and a step moves it upwards, so that B grows. From the non-polar parent, A's cations are shifted against its anions towards +x, and B's towards −x, and at a 90° wall both towards +z as well. A row is a line of atoms along x.", "meanings": "The binding energy is how far the lowest of the wall's places lies below the defect deep in the domain that it prefers. It's about zero or negative for a defect that repels the wall. It's counted from the named site, and another may be far lower even in a domain.", "clean_wall's_barrier_eV": {"r²SCAN+rVV10": 0.112, "r²SCAN": 0.105, "PBEsol": 0.116, "LDA": 0.138, "HSE06": 0.106}, "in_r²SCAN+rVV10": {"clean_wall_energy_mJ_per_m2": 250, "single_domain": {"lattice_Å": {"a": 5.251, "b": 5.039, "c": 5.063}, "change_of_polarisation_as_the_wall_passes_by_Berry_phases_µC_per_cm2": 134.4}, "deep_in_A": {"furthest_move_of_a_host_atom": "O, by 0.31 Å"}, "deep_in_B": {"Al in place of Hf": {"distances_to_the_nearest_counter_ions_Å": [1.9, 1.9, 2.05, 2.62, 2.87, 3.04], "Bader_charge": 2.59}, "a vacancy of O": {"distances_of_the_nearest_counter_ions_from_the_empty_site_Å": [2.1, 2.15, 2.28, 3.34]}, "from_the_first_part_to_the_second_Å": [-3.31, -0.96, 0.79], "furthest_move_of_a_host_atom": "O, by 1.08 Å"}, "at_the_lowest_of_the_wall's_places": {"Al in place of Hf": {"distances_to_the_nearest_counter_ions_Å": [1.86, 1.9, 1.93, 2.02, 2.48, 3.16], "Bader_charge": 2.59}, "a vacancy of O": {"distances_of_the_nearest_counter_ions_from_the_empty_site_Å": [1.96, 2.14, 3.09]}, "from_the_first_part_to_the_second_Å": [-2.19, -1.03, 0.25], "furthest_move_of_a_host_atom": "O, by 1.68 Å"}}, "from_the_last_filled_level_to_the_first_empty_one_on_the_k-mesh_deep_in_A_deep_in_B_and_at_the_lowest_place_eV": {"about": "The charged sheet bends the bands across this cell, which can narrow these by 1 eV or more, and in a squat cell its images can widen them. So they're neither the crystal's gap nor a lone defect's level.", "r²SCAN+rVV10": [3.3, 3.22, 4.08], "HSE06": [4.37, 4.24, 5.13], "with_the_walls_and_no_defect": {"r²SCAN+rVV10": 4.36, "HSE06": 5.48}}, "structure_in_r²SCAN+rVV10": {"about": "The atoms within 3.9 Å of the first-named part of the defect at the lowest of the wall's places, in Å from it.", "atoms": ["Al 0.000 0.000 0.000", "O 0.690 -1.145 1.295", "O -1.203 1.077 0.983", "O -1.463 -1.192 -0.238", "O 1.134 0.540 -1.466", "O 1.235 1.272 0.960", "O -1.333 1.107 -1.776", "O 0.263 3.025 -0.891", "Zr 2.490 -0.128 2.058", "Hf 0.030 2.215 2.428", "O 1.694 -1.945 -2.065", "Zr -2.482 2.140 -0.469", "Zr 2.375 2.263 -0.481", "Zr -2.542 -0.083 2.141", "O 3.147 -1.088 0.210", "Hf 0.142 2.133 -2.782", "Hf 0.001 -2.778 2.357", "O -0.568 -1.212 -3.497", "O 1.254 0.840 3.486", "O -1.815 -1.820 2.801", "Zr -2.688 -2.776 -0.481"]}, "notes_on_the_results": {"doubts": ["Deep in B the defect shifted 1 of the rows beside it by over a third of a reversal.", "In 1 of the 11 states, which are marked below, an atom has entered the vacancy's cage of counter-ions or gone over halfway to its site, or lies over 1.8 Å off the clean wall's path. Their energies include that hop, so no binding, barrier or difference between the domains is given that would rest on them.", "In 2 of the 7 relaxed structures, which are marked below, a host atom lies over 1 Å from its place in the clean cell, so the defect has changed its form there. Any value that rests on them includes that change, which in so narrow a cell can take in a whole layer of oxygen. Such a layer can be half reversed, so the wall's stated distances are then only nominal, a lower form at one place may have been refused as another's, and one step's barrier isn't like for like with other defects'.", "From 4 of its places all or part of the flat wall leant or moved, as it relaxed or in the search for lower forms.", "At its lowest place the wall is partway through a step. Holding it there costs more for a larger area, so the binding depends on the defects' spacing.", "Band 4 has a well on its way. Between its images the highest climbs, upwards and downwards, are 2.02 and 0.22 eV in r²SCAN+rVV10, while the other values count only its top and its ends."]}, "run_times": ["r²SCAN+rVV10 relaxation of the unit cell in our DFT code, with starts or steps proposed by the learned potential PET-MAD, and its Berry phases (12 atoms): 55 s on 8 vCPUs (AMD EPYC).", "r²SCAN+rVV10 relaxations and elastic bands of a clean wall in our DFT code, with starts or steps proposed by the learned potential PET-MAD and a rough term for long-range fields (96 atoms): 1,049 s on 16 vCPUs (AMD EPYC).", "r²SCAN+rVV10 single points in our DFT code, with a search for lower electronic states, 3 runs (96 to 192 atoms): 514 to 3,419 s each on 16 vCPUs (AMD EPYC, Intel Xeon).", "r²SCAN+rVV10 relaxations and elastic bands of the clean wall in the defect's cell, in our DFT code, with starts or steps proposed by the learned potential PET-MAD (192 atoms): 2,527 s on 32 vCPUs (AMD EPYC).", "r²SCAN+rVV10 relaxations of the defect with the wall at one place, in our DFT code, with starts or steps proposed by the learned potential PET-MAD, 8 runs (191 atoms): 382 to 1,815 s each on 16 vCPUs (AMD EPYC, Intel Xeon).", "r²SCAN+rVV10 relaxations in our DFT code, where the defect's forms at the wall's places differed, from each other's, 2 runs (191 atoms): 6 to 384 s each on 16 vCPUs (AMD EPYC, Intel Xeon Platinum 8488C).", "a search by the learned potential PET-MAD for forms of the defect with one anion moved far, and r²SCAN+rVV10 relaxations in our DFT code of any low ones, 8 runs (191 atoms): 187 to 949 s each on 16 vCPUs (AMD EPYC, AMD EPYC 9R45, Intel Xeon, Intel Xeon 6975P-C).", "r²SCAN+rVV10 elastic bands of one step of the wall, in our DFT code, with starts or steps proposed by the learned potential PET-MAD, 4 runs (191 atoms): 3,030 to 14,798 s each on 16 vCPUs (AMD EPYC 9R45, Intel Xeon).", "r²SCAN relaxation of the unit cell in our DFT code, with starts or steps proposed by the learned potential PET-MAD, and its Berry phases (12 atoms): 61 s on 8 vCPUs (AMD EPYC).", "r²SCAN single points in our DFT code, with a search for lower electronic states, 2 runs (191 to 192 atoms): 1,567 to 2,226 s each on 16 vCPUs (AMD EPYC, Intel Xeon).", "PBEsol relaxation of the unit cell in our DFT code, with starts or steps proposed by the learned potential PET-MAD, and its Berry phases (12 atoms): 62 s on 8 vCPUs (AMD EPYC).", "PBEsol single points in our DFT code, with a search for lower electronic states, 2 runs (191 to 192 atoms): 370 to 511 s each on 16 vCPUs (Intel Xeon).", "LDA relaxation of the unit cell in our DFT code, with starts or steps proposed by the learned potential PET-MAD, and its Berry phases (12 atoms): 55 s on 8 vCPUs (AMD EPYC).", "LDA single points in our DFT code, with a search for lower electronic states, 2 runs (191 to 192 atoms): 562 to 613 s each on 16 vCPUs (Intel Xeon).", "HSE06 relaxation of the unit cell in our DFT code, with starts or steps proposed by the learned potential PET-MAD (12 atoms): 60 s on 8 vCPUs (AMD EPYC).", "HSE06 single points in our DFT code, with a search for lower electronic states, 2 runs (191 to 192 atoms): 3,895 to 8,923 s each on 32 vCPUs (AMD EPYC, Intel Xeon)."]}